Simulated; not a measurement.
{"material": "amorphous SiO₂/largely crystalline HfO₂ with an oxide layer of 75% Ga and 25% Ti", "family": "dipole layers between amorphous silica and largely crystalline hafnia", "design": {"dopant": "Ga", "codopant": "Ti", "share": 25}, "added_cations_1e14_per_cm2": {"Ga": 5.44, "Ti": 1.81}, "method": "Learned potentials made this structure. NEP89 quenched the two films, and PET-MAD relaxed them, and then, with every mass set to 25 u, melted the middle of the stack at 5000 K, held it at 3200 K for 4.5 ps, cooled it to 1400 K in 9 ps and then to 100 K, and relaxed it. r²SCAN at 500 eV (PAW, Γ point, dipole correction) then relaxed it for up to 12 steps, towards 0.12 eV/Å. Atoms tagged 0 stayed where the potentials put them, and those tagged 2 moved as one body. The undoped stacks' and crystalline oxides' values were calculated beforehand in the DFT code, with the same PAW files. A threshold shift is the vacuum step of a blank, which is the same stack with a layer of HfO₂, less this stack's.", "check_against_measurements": "This method missed its check: for six elements, differences between mean shifts were 0.32 V off, where 0.25 was allowed and predicting no change gives 0.44. That supports a large change's direction, and not its size. The other quantities are unchecked. No measured shift was compared for Ga. Measured with Ti alone, in other stacks: about +0.25 V for 1 nm of its oxide (Maeng et al., Applied Physics Letters 96, 082905, 2010).", "limits": "There is no silicon channel, gate metal or fixed charge, and the layer was put at the interface by hand. The potentials have no explicit long-range electrostatics. PET-MAD's energies favour large dipoles more than r²SCAN's do, so it probably exaggerates differences between layers. The slab's free faces can set its gap. The melt's height is fixed by an assumed volume for each oxide, which the added thickness mostly repeats.", "note": "This is one small glass. Its step scatters from glass to glass by 0.6 to 1.2 V, depending on the layer, so only the mean of many is a prediction. A state's shares are as the DFT code divides it among the atoms, and another division would give other shares.", "zero_of_the_shifts": "The blank only adds HfO₂ to HfO₂, which should shift nothing, yet its vacuum step lies 0.26 ± 0.05 V from that of the stack with no layer, for an unknown cause. So the zero of these shifts is unsure by about that much, and those from the blank were mostly more negative than the measured ones.", "threshold_shift_of_all_cells_V": {"mean": 0.077, "standard_error": 0.066, "cells": 128, "mean_from_the_stack_with_no_layer": 0.342}, "r2SCAN": {"vacuum_step_hafnia_less_silica_eV": -0.479, "slab_gap_eV": 2.939, "highest_filled_state_shares": {"O": 0.96, "Si": 0.0, "Hf": 0.04, "Ti": 0.0, "Ga": 0.0}, "lowest_empty_state_shares": {"O": 0.22, "Si": 0.02, "Hf": 0.03, "Ti": 0.74, "Ga": 0.0}, "threshold_shift_V": -0.983, "largest_force_left_eV_per_angstrom": 0.506, "dopants": {"Ga": {"effective_coordination_number": 4.08, "oxygen_bond_angstrom": 1.868, "share_of_its_oxygens_on_Si": 0.43, "share_of_its_oxygens_on_Hf": 0.7}, "Ti": {"effective_coordination_number": 4.34, "oxygen_bond_angstrom": 1.877, "share_of_its_oxygens_on_Si": 0.44, "share_of_its_oxygens_on_Hf": 0.56}}, "Si_O_Si_bridges": 39, "oxygens_on_one_Si": 18, "O_O_bonds": 0}, "structure_from_the_learned_potentials": {"cell_angstrom": [10.5, 10.5, 29.0], "elements": "O Si O O O O O O O O O O O Si Si Si O O Si Si O O O O Si Si O Si Si O Si O Si O O O O Si O Si Si O O O Si O O O O O Si O O O O O O O Si O Si O Si O O Si Si Si Si O O O Hf O O Hf Hf O O O O O O O O O O O O Hf O O O Hf O Hf O O O O O O Hf O Hf O O Hf Hf Hf O O Hf O O O Hf Hf O O O O Hf O Hf Hf O Hf O Hf O Hf O O Hf Hf O O O Hf O O O Hf O O Ti Ga O Ti O O Ga O O O Ga Ga O Ga O O Ga O O", "tags": "011001110001000011001101111100011001001110000010100101100001111000110011111211222221112122211112112122211122112122221122112121221122211222111212111111111111111111111", "positions_angstrom": [[9.02, 7.674, 6.214], [8.527, 7.042, 12.154], [6.966, 6.704, 12.471], [6.569, 7.898, 8.824], [5.704, 0.952, 7.866], [9.14, 2.187, 17.033], [4.568, 10.251, 11.459], [2.639, 1.905, 9.55], [7.184, 9.766, 6.276], [5.627, 4.313, 5.648], [6.888, 3.154, 7.532], [0.934, 4.047, 12.359], [9.786, 10.264, 6.174], [10.114, 6.482, 6.552], [3.222, 9.884, 6.494], [6.782, 3.162, 5.904], [9.058, 7.755, 13.501], [10.37, 7.244, 15.839], [4.653, 4.762, 6.914], [9.652, 3.538, 6.188], [5.684, 5.802, 10.449], [1.192, 6.139, 10.783], [3.261, 10.345, 8.046], [5.219, 2.751, 9.905], [5.829, 5.649, 12.031], [2.532, 6.189, 9.874], [2.037, 9.88, 10.349], [8.983, 7.278, 15.068], [9.175, 4.836, 8.81], [6.327, 1.685, 5.414], [5.993, 0.391, 6.342], [7.069, 9.754, 10.53], [0.558, 0.643, 14.46], [0.166, 2.249, 6.047], [3.303, 5.57, 6.489], [9.401, 5.708, 12.081], [5.41, 5.811, 7.879], [2.508, 6.942, 6.906], [9.45, 10.124, 17.542], [3.533, 3.101, 10.146], [7.824, 8.692, 9.571], [2.224, 7.022, 8.499], [3.272, 8.268, 6.414], [9.987, 6.098, 8.144], [8.67, 9.215, 6.704], [1.891, 0.118, 5.873], [8.632, 7.801, 10.695], [4.352, 3.371, 7.75], [6.64, 1.325, 11.867], [10.084, 5.055, 5.742], [0.534, 0.724, 6.576], [9.956, 4.268, 10.102], [1.067, 7.062, 6.194], [0.09, 2.052, 13.831], [3.615, 7.185, 10.519], [8.748, 9.251, 8.326], [8.274, 3.358, 5.332], [9.363, 3.619, 7.772], [5.638, 2.512, 8.339], [2.192, 3.349, 14.674], [6.223, 10.264, 11.797], [4.406, 5.901, 12.755], [0.156, 5.024, 11.351], [4.597, 10.316, 5.774], [0.81, 0.624, 8.206], [6.348, 6.304, 9.079], [0.791, 3.512, 13.897], [3.863, 6.996, 13.811], [2.168, 0.381, 9.096], [7.698, 5.417, 9.074], [6.2, 9.516, 13.249], [3.055, 4.621, 9.765], [1.953, 1.817, 19.741], [6.902, 0.285, 15.677], [7.409, 8.831, 19.923], [2.044, 0.914, 23.235], [0.706, 4.714, 18.527], [4.517, 4.705, 17.489], [3.793, 7.313, 23.666], [3.793, 10.12, 23.607], [7.292, 10.122, 23.615], [7.295, 2.064, 23.665], [3.794, 4.871, 23.612], [0.668, 3.445, 20.056], [10.467, 1.121, 19.348], [1.646, 2.745, 17.855], [9.034, 4.917, 21.659], [2.57, 6.613, 14.62], [9.043, 7.639, 21.851], [9.043, 0.917, 23.237], [5.542, 10.165, 21.653], [5.532, 6.612, 19.247], [0.145, 8.946, 20.017], [3.069, 3.566, 16.423], [4.14, 9.778, 15.239], [2.044, 6.165, 23.239], [4.902, 0.077, 18.771], [4.801, 3.801, 15.216], [9.033, 10.166, 21.653], [7.962, 8.406, 15.748], [7.292, 4.873, 23.62], [5.543, 4.917, 21.658], [5.545, 0.916, 23.239], [3.68, 8.537, 19.996], [6.017, 8.902, 15.261], [7.282, 3.522, 15.474], [3.794, 2.061, 23.665], [0.295, 3.502, 22.139], [5.876, 2.047, 15.759], [1.838, 8.31, 19.232], [2.041, 4.913, 21.657], [2.18, 0.077, 18.598], [3.796, 8.751, 22.136], [2.045, 2.386, 21.848], [5.544, 7.638, 21.854], [2.041, 10.162, 21.652], [3.617, 10.183, 17.246], [5.746, 1.646, 19.642], [0.292, 10.121, 23.605], [0.295, 7.313, 23.665], [3.976, 1.618, 16.583], [7.028, 4.952, 17.625], [0.294, 8.75, 22.135], [2.346, 8.319, 17.23], [7.294, 3.507, 22.142], [3.712, 10.46, 13.463], [7.295, 7.315, 23.668], [3.795, 3.502, 22.139], [9.441, 4.516, 17.671], [5.565, 8.482, 19.218], [0.296, 2.062, 23.664], [9.042, 6.167, 23.242], [5.546, 2.389, 21.853], [6.858, 3.586, 19.813], [8.976, 10.138, 19.581], [5.545, 6.166, 23.243], [9.044, 2.39, 21.851], [0.293, 4.871, 23.61], [7.61, 1.065, 19.717], [6.004, 5.192, 15.965], [3.824, 2.602, 19.935], [2.044, 7.636, 21.849], [5.332, 8.726, 17.191], [7.293, 8.756, 22.139], [1.128, 6.505, 19.132], [5.189, 7.021, 14.893], [5.401, 2.584, 12.285], [5.715, 4.893, 18.998], [4.929, 1.58, 13.817], [0.085, 1.24, 17.497], [1.809, 0.122, 13.562], [6.305, 2.271, 17.725], [7.904, 3.289, 18.168], [1.117, 0.742, 16.005], [3.576, 8.409, 12.97], [8.034, 5.95, 15.29], [8.954, 4.345, 15.823], [3.343, 8.834, 11.031], [1.827, 5.184, 16.88], [1.645, 6.915, 16.151], [10.314, 4.491, 14.706], [9.737, 10.234, 14.502], [8.643, 10.175, 15.911], [3.668, 2.902, 11.757], [6.273, 4.146, 12.46]]}, "structure_after_r2SCAN": {"cell_angstrom": [10.5, 10.5, 29.0], "elements": "O Si O O O O O O O O O O O Si Si Si O O Si Si O O O O Si Si O Si Si O Si O Si O O O O Si O Si Si O O O Si O O O O O Si O O O O O O O Si O Si O Si O O Si Si Si Si O O O Hf O O Hf Hf O O O O O O O O O O O O Hf O O O Hf O Hf O O O O O O Hf O Hf O O Hf Hf Hf O O Hf O O O Hf Hf O O O O Hf O Hf Hf O Hf O Hf O Hf O O Hf Hf O O O Hf O O O Hf O O Ti Ga O Ti O O Ga O O O Ga Ga O Ga O O Ga O O", "tags": "011001110001000011001101111100011001001110000010100101100001111000110011111211222221112122211112112122211122112122221122112121221122211222111212111111111111111111111", "positions_angstrom": [[9.02, 7.674, 6.214], [8.546, 7.292, 12.165], [6.965, 7.04, 12.461], [6.569, 7.898, 8.824], [5.704, 0.952, 7.866], [9.601, 2.704, 16.311], [4.61, 10.494, 11.315], [2.646, 1.932, 9.511], [7.184, 9.766, 6.276], [5.627, 4.313, 5.648], [6.888, 3.154, 7.532], [1.019, 4.445, 12.356], [9.786, 10.264, 6.174], [10.114, 6.482, 6.552], [3.222, 9.884, 6.494], [6.782, 3.162, 5.904], [9.115, 8.113, 13.429], [10.358, 7.88, 15.833], [4.653, 4.762, 6.914], [9.652, 3.538, 6.188], [5.661, 5.956, 10.483], [1.074, 6.349, 10.678], [3.261, 10.345, 8.046], [5.211, 2.853, 9.892], [5.824, 5.971, 12.084], [2.497, 6.285, 9.922], [2.029, 9.936, 10.37], [8.974, 7.817, 15.049], [9.175, 4.836, 8.81], [6.327, 1.685, 5.414], [5.993, 0.391, 6.342], [7.049, 9.864, 10.475], [0.705, 1.104, 14.426], [0.166, 2.249, 6.047], [3.303, 5.57, 6.489], [9.325, 5.899, 12.068], [5.41, 5.811, 7.879], [2.508, 6.942, 6.906], [9.397, 10.902, 17.528], [3.486, 3.14, 10.159], [7.793, 8.757, 9.559], [2.224, 7.022, 8.499], [3.272, 8.268, 6.414], [9.987, 6.098, 8.144], [8.67, 9.215, 6.704], [1.891, 0.118, 5.873], [8.665, 7.954, 10.671], [4.352, 3.371, 7.75], [6.729, 1.567, 11.719], [10.084, 5.055, 5.742], [0.534, 0.724, 6.576], [9.932, 4.349, 10.145], [1.067, 7.062, 6.194], [0.268, 2.519, 13.802], [3.537, 7.301, 10.605], [8.748, 9.251, 8.326], [8.274, 3.358, 5.332], [9.363, 3.619, 7.772], [5.638, 2.512, 8.339], [2.23, 4.036, 14.73], [6.245, 10.517, 11.705], [4.481, 6.337, 12.902], [0.094, 5.246, 11.332], [4.597, 10.316, 5.774], [0.81, 0.624, 8.206], [6.348, 6.304, 9.079], [0.849, 4.027, 13.922], [3.955, 7.505, 13.904], [2.168, 0.381, 9.096], [7.698, 5.417, 9.074], [6.172, 9.965, 13.237], [3.015, 4.689, 9.854], [1.748, 2.711, 19.766], [6.94, 0.969, 15.688], [7.141, 10.12, 19.896], [1.827, 2.098, 23.186], [0.455, 5.572, 18.418], [4.428, 5.672, 17.435], [3.576, 8.497, 23.618], [3.576, 11.304, 23.558], [7.075, 11.306, 23.566], [7.078, 3.247, 23.616], [3.577, 6.054, 23.563], [0.566, 4.447, 20.0], [10.33, 2.132, 19.207], [1.575, 3.505, 17.802], [8.817, 6.101, 21.61], [2.68, 7.155, 14.756], [8.826, 8.822, 21.802], [8.826, 2.1, 23.188], [5.325, 11.349, 21.604], [5.565, 7.648, 19.252], [-0.042, 10.003, 19.99], [3.074, 4.388, 16.466], [4.11, 10.492, 15.136], [1.827, 7.349, 23.19], [4.642, 1.031, 18.734], [4.814, 4.489, 15.274], [8.816, 11.35, 21.604], [7.963, 9.031, 15.624], [7.074, 6.057, 23.572], [5.326, 6.101, 21.609], [5.328, 2.099, 23.19], [3.449, 9.49, 19.953], [5.984, 9.625, 15.333], [7.248, 4.098, 15.493], [3.576, 3.245, 23.616], [0.077, 4.685, 22.09], [5.779, 2.709, 15.754], [1.591, 9.196, 19.202], [1.824, 6.096, 21.608], [1.947, 0.921, 18.529], [3.578, 9.934, 22.087], [1.827, 3.57, 21.798], [5.327, 8.822, 21.805], [1.824, 11.345, 21.603], [3.37, 11.002, 17.104], [5.469, 2.559, 19.643], [0.074, 11.304, 23.556], [0.078, 8.497, 23.616], [3.864, 2.384, 16.506], [6.974, 5.825, 17.679], [0.077, 9.934, 22.086], [2.232, 9.1, 17.223], [7.077, 4.69, 22.093], [3.773, 11.012, 13.284], [7.078, 8.498, 23.618], [3.577, 4.686, 22.09], [9.244, 4.808, 17.693], [5.355, 9.494, 19.225], [0.078, 3.245, 23.615], [8.825, 7.351, 23.193], [5.329, 3.572, 21.804], [6.513, 4.621, 19.874], [8.829, 11.254, 19.496], [5.328, 7.35, 23.194], [8.827, 3.574, 21.802], [0.076, 6.055, 23.561], [7.624, 2.372, 19.469], [6.116, 5.867, 15.934], [3.64, 3.513, 19.863], [1.827, 8.819, 21.8], [5.187, 9.63, 17.196], [7.076, 9.939, 22.09], [0.772, 7.414, 19.0], [5.276, 7.675, 14.943], [5.532, 2.864, 12.144], [5.556, 5.942, 18.919], [5.055, 2.098, 13.755], [0.265, 1.936, 17.342], [1.873, 0.558, 13.431], [6.063, 3.17, 17.718], [7.628, 4.108, 18.432], [1.398, 1.175, 15.942], [3.624, 8.85, 12.989], [8.093, 6.468, 15.307], [8.997, 4.593, 15.769], [3.373, 8.984, 11.105], [1.72, 5.929, 16.923], [1.632, 7.652, 16.175], [10.289, 4.998, 14.636], [9.89, 10.694, 14.518], [8.694, 10.83, 15.844], [3.675, 2.854, 11.756], [6.266, 4.464, 12.489]]}, "run_times": ["melt and quench of 2 cells with the learned potential PET-MAD, 64 runs (165 atoms): 2,139 to 5,651 s each on 4 vCPUs (AMD EPYC, Intel Xeon).", "r²SCAN relaxation, 128 runs (165 atoms): 107 to 778 s each on 16 vCPUs (AMD EPYC, Intel Xeon).", "HSE06 single point, 4 runs (165 atoms): 545 to 797 s each on 16 vCPUs (AMD EPYC)."]}